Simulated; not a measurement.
{"formula": "SrPtCu2", "space_group": "Pmmn", "property": "electric field gradients and quadrupole couplings", "method": {"name": "r²SCAN", "program": "dft", "known_error": "These runs use's own PAW data, which differ from the ground state's."}, "notes": ["The gradients are for atoms at rest. Vzz is the tensor's principal value of largest size. A coupling is the size of eQVzz/h, for the isotope's tabulated quadrupole moment Q (Stone, IAEA, INDC(NDS)-0833, 2021).", "Spin–orbit coupling is left out, which can move the gradients at and beside Pt. In our tests it moved some heavy elements' by next to nothing, and Bi's in Bi₂Se₃ by over half.", "We haven't compared a gradient at Pt with measurement, so the known error doesn't cover it."], "caution": "Some of these results are doubtful; see the notes after them.", "structure": {"origin_choice": 2, "cell": {"a": 4.262, "b": 6.592, "c": 5.697}, "sites": [["Sr", "2a", 0.25, 0.25, 0.1096], ["Pt", "2b", 0.25, 0.75, 0.3243], ["Cu", "4e", 0.25, 0.057, 0.5963]], "relaxed_in": "r²SCAN", "starting_structure": "a calculated one from the Alexandria database"}, "values": {"sites": {"Sr": {"Vzz_1e21_V_per_m2": -5.26, "asymmetry": 0.79, "isotope": "87Sr", "quadrupole_coupling_size_MHz": 38.8, "highest_NQR_line_MHz": 6.13}, "Pt": {"Vzz_1e21_V_per_m2": 16.0, "asymmetry": 0.11, "Vzz_axis": "along c"}, "Cu": {"Vzz_1e21_V_per_m2": 6.18, "asymmetry": 0.06, "isotope": "63Cu", "quadrupole_coupling_size_MHz": 32.9, "highest_NQR_line_MHz": 16.4}}}, "ground_state": {"method": "r²SCAN", "program": "dft", "energy_above_hull_meV_per_atom": 59, "magnetic_order": "none"}, "notes_on_the_results": {"notes": ["By Löwdin's projections in the DFT code, Pt's d orbitals hold 9.24 electrons, and dxy + dx²−y² − (dxz + dyz)/2 − dz² is −0.08, with z along the axis of Vzz. These counts move charge from anions to cations, so they compare only between sites with like neighbours, and to about 0.03 electron. A positive imbalance makes Vzz more positive, but uneven p orbitals, which aren't counted, often outweigh it.", "The gradient at Pt is what is left of large parts that cancel.", "At Sr and Cu, a coarser mesh of k-points may change the gradient by up to a quarter, or by 0.04 × 10²¹ V/m² where it is small."]}, "run_times": {"this_property": ["r²SCAN single point with electric field gradients (8 atoms, 2,520 k-points): 99 s on 4 vCPUs (Intel Xeon).", "r²SCAN single point with electric field gradients on a coarser k-mesh as a check (8 atoms, 1,120 k-points): 92 s on 4 vCPUs (Intel Xeon).", "r²SCAN single point (8 atoms, 588 k-points): 36 s on 4 vCPUs (AMD EPYC).", "Together these used 15 vCPU-minutes."]}}